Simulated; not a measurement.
{"formula": "Co2MnGe", "space_group": "Fm-3m", "property": "magnetic moments under pressure", "method": {"name": "r²SCAN, from cells of slightly less and more volume with the shape and atoms relaxed, at 0 K", "program": "dft", "known_error": "In our tests of r²SCAN on three strongly magnetic metals, the net moment's fall with pressure was within 12% of the measured one in two of them, but three times too small in YFe₂, and in 29 crystals whose d ln m/d ln V was 1 or more, another meta-GGA found no magnetic order in half, and typically differed by a factor of two in the rest."}, "notes": ["The remaining notes are on the crystal's structure and ground state.", "r²SCAN can give a metal moments that are too large, or that the real one lacks, and can choose the wrong order."], "structure": {"cell": {"a": 5.685}, "sites": [["Co", "8c", 0.25, 0.25, 0.25], ["Mn", "4a", 0, 0, 0], ["Ge", "4b", 0.5, 0.5, 0.5]], "relaxed_in": "r²SCAN", "starting_structure": "a calculated one from the Materials Project"}, "values": {"log_moment_slope_with_log_volume": 0.33, "hydrostatic_bulk_modulus_GPa": 211}, "ground_state": {"method": "r²SCAN", "program": "dft", "energy_above_hull_meV_per_atom": 0, "magnetic_order": "ferromagnetic"}, "notes_on_the_results": {"notes": ["With 2% less and more volume (steps of 0.02 in ln V), and the shape and atoms relaxed, in the same magnetic order, the pressure changes by +4.43 and −4.01 GPa, which is a bulk modulus of 211 GPa.", "The integral of the spin density's size, which is 1.43 μB per atom, changes by −0.64% when squeezed and by +0.70% when stretched, so d ln m/d ln V is 0.33. The net moment changes by −0.010 and +0.014 μB per formula unit."]}, "run_times": {"this_property": ["r²SCAN relaxation in a fixed cell, 3 runs (4 atoms, 17×17×17 k-mesh, spin-polarised, 1 step): 10 to 25 s each on 16 vCPUs, summing to 52 s."]}}